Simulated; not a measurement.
{"material": "amorphous SiO₂/largely crystalline HfO₂ with an oxide layer of 75% Sr and 25% Lu", "family": "dipole layers between amorphous silica and largely crystalline hafnia", "design": {"dopant": "Sr", "codopant": "Lu", "share": 25}, "added_cations_1e14_per_cm2": {"Lu": 1.81, "Sr": 5.44}, "method": "Learned potentials made this structure. NEP89 quenched the two films, and PET-MAD relaxed them, and then, with every mass set to 25 u, melted the middle of the stack at 5000 K, held it at 3200 K for 4.5 ps, cooled it to 1400 K in 9 ps and then to 100 K, and relaxed it. r²SCAN at 500 eV (PAW, Γ point, dipole correction) then relaxed it for up to 12 steps, towards 0.12 eV/Å. Atoms tagged 0 stayed where the potentials put them, and those tagged 2 moved as one body. The undoped stacks' and crystalline oxides' values were calculated beforehand in the DFT code, with the same PAW files. A threshold shift is the vacuum step of a blank, which is the same stack with a layer of HfO₂, less this stack's.", "check_against_measurements": "This method missed its check: for six elements, differences between mean shifts were 0.32 V off, where 0.25 was allowed and predicting no change gives 0.44. That supports a large change's direction, and not its size. The other quantities are unchecked. No measured shift was compared for Lu. Measured with Sr alone, in other stacks: the most negative of five caps of unknown dose (Kirsch et al., Applied Physics Letters, 2008), whose shifts were 0.25 to 0.6 V in size (Sivasubramani et al., VLSI Symposium 2007).", "limits": "There is no silicon channel, gate metal or fixed charge, and the layer was put at the interface by hand. The potentials have no explicit long-range electrostatics. PET-MAD's energies favour large dipoles more than r²SCAN's do, so it probably exaggerates differences between layers. The slab's free faces can set its gap. The melt's height is fixed by an assumed volume for each oxide, which the added thickness mostly repeats.", "note": "This is one small glass. Its step scatters from glass to glass by 0.6 to 1.2 V, depending on the layer, so only the mean of many is a prediction. A state's shares are as the DFT code divides it among the atoms, and another division would give other shares.", "zero_of_the_shifts": "The blank only adds HfO₂ to HfO₂, which should shift nothing, yet its vacuum step lies 0.26 ± 0.05 V from that of the stack with no layer, for an unknown cause. So the zero of these shifts is unsure by about that much, and those from the blank were mostly more negative than the measured ones.", "threshold_shift_of_all_cells_V": {"mean": -1.041, "standard_error": 0.085, "cells": 128, "mean_from_the_stack_with_no_layer": -0.776}, "r2SCAN": {"vacuum_step_hafnia_less_silica_eV": -1.724, "slab_gap_eV": 3.759, "highest_filled_state_shares": {"O": 0.94, "Si": 0.04, "Hf": 0.0, "Sr": 0.02, "Lu": 0.0}, "lowest_empty_state_shares": {"O": 0.43, "Si": 0.0, "Hf": 0.57, "Sr": 0.0, "Lu": 0.0}, "threshold_shift_V": -0.053, "largest_force_left_eV_per_angstrom": 0.099, "dopants": {"Lu": {"effective_coordination_number": 5.67, "oxygen_bond_angstrom": 2.222, "share_of_its_oxygens_on_Si": 0.45, "share_of_its_oxygens_on_Hf": 0.82}, "Sr": {"effective_coordination_number": 5.13, "oxygen_bond_angstrom": 2.556, "share_of_its_oxygens_on_Si": 0.71, "share_of_its_oxygens_on_Hf": 0.5}}, "Si_O_Si_bridges": 39, "oxygens_on_one_Si": 18, "O_O_bonds": 0}, "structure_from_the_learned_potentials": {"cell_angstrom": [10.5, 10.5, 30.0], "elements": "O O Si O Si Si Si O O O O Si O O O O O O O Si O Si O Si O Si Si O O Si O Si O O O O O Si O O Si O Si Si O O Si O O O O Si Si O O O Si O Si O O O O O O O O Si O Si Si O O O O O Hf O O Hf Hf Hf O O Hf O O O O O Hf O O Hf Hf Hf Hf O O O O O Hf O Hf O O O Hf O O O O O O O Hf Hf Hf Hf Hf O Hf Hf O O O O O O Hf O O Hf O O O Hf O O Hf O O O Sr Sr Sr Sr O O Sr O O O O O Sr Lu Lu O O", "tags": "10101110010010010110101010010010010000111011101000000100111001110110001011212111111121122221121212111121122121122222111111212111111121111221111111111111111111111", "positions_angstrom": [[3.522, 1.221, 10.163], [4.858, 1.587, 7.87], [5.138, 6.99, 9.787], [4.294, 5.002, 6.948], [0.807, 2.13, 12.977], [5.497, 2.511, 15.3], [2.961, 6.35, 11.725], [9.667, 4.363, 6.353], [8.791, 8.791, 8.496], [1.278, 8.456, 16.125], [9.619, 6.216, 8.016], [8.195, 3.984, 6.974], [4.448, 6.2, 11.035], [8.882, 0.385, 5.402], [7.023, 5.058, 6.618], [10.477, 3.957, 9.958], [2.601, 3.229, 6.137], [0.07, 3.092, 14.074], [8.427, 2.776, 11.125], [2.325, 1.642, 6.238], [2.07, 5.476, 10.655], [7.65, 1.052, 6.247], [1.977, 1.104, 13.516], [9.894, 7.629, 8.753], [7.515, 8.445, 15.084], [5.708, 5.776, 7.205], [1.197, 8.036, 6.477], [10.494, 5.353, 12.164], [0.794, 8.129, 8.074], [0.125, 5.529, 6.922], [5.738, 8.321, 10.418], [8.999, 10.402, 8.502], [2.305, 1.253, 7.841], [6.695, 6.323, 13.752], [0.942, 1.291, 5.495], [7.701, 0.554, 7.799], [5.988, 5.991, 8.793], [3.509, 1.893, 8.748], [10.294, 1.168, 12.168], [8.995, 7.537, 12.54], [2.847, 1.466, 14.889], [0.524, 9.231, 5.624], [7.369, 6.862, 15.158], [0.951, 10.02, 16.45], [1.538, 3.219, 11.995], [8.339, 3.732, 8.57], [0.956, 4.455, 11.142], [3.242, 3.494, 8.757], [4.696, 9.592, 7.314], [5.389, 7.23, 6.544], [7.774, 2.646, 6.195], [4.857, 0.524, 6.612], [4.173, 8.086, 7.221], [8.369, 5.363, 10.812], [3.883, 7.493, 8.715], [3.593, 0.827, 5.629], [8.851, 3.96, 10.071], [2.224, 0.453, 15.984], [9.439, 6.455, 11.494], [1.544, 5.079, 7.582], [6.196, 0.616, 5.714], [2.486, 2.988, 15.225], [4.468, 1.322, 14.768], [10.15, 7.301, 10.295], [0.556, 6.672, 5.856], [9.171, 0.463, 9.986], [2.453, 7.864, 11.899], [10.387, 0.167, 5.982], [2.803, 8.039, 6.361], [2.924, 4.26, 7.352], [8.822, 1.162, 11.416], [10.269, 0.291, 7.592], [4.999, 2.746, 21.337], [8.405, 0.963, 21.812], [6.066, 4.491, 22.775], [5.171, 9.731, 21.055], [1.791, 6.237, 23.752], [5.016, 6.229, 21.284], [1.561, 6.589, 17.917], [10.412, 6.62, 16.433], [6.188, 6.109, 18.292], [1.846, 9.771, 19.642], [0.744, 6.584, 14.589], [8.41, 7.999, 21.79], [9.476, 0.988, 23.529], [0.601, 0.793, 20.373], [2.556, 6.304, 21.9], [6.064, 0.99, 22.782], [8.262, 2.738, 23.876], [3.121, 7.989, 23.713], [6.954, 6.243, 22.156], [10.159, 10.465, 15.618], [4.925, 3.049, 16.741], [1.792, 9.734, 23.755], [4.011, 7.953, 21.9], [6.955, 2.739, 22.157], [1.696, 2.542, 19.942], [8.26, 6.233, 23.872], [5.653, 3.726, 14.258], [2.07, 2.72, 18.091], [6.172, 8.244, 18.523], [9.164, 7.693, 17.735], [9.478, 4.489, 23.516], [3.002, 5.521, 13.146], [6.641, 2.678, 17.972], [3.117, 0.986, 23.702], [0.04, 2.73, 22.813], [3.1, 8.064, 20.077], [6.955, 9.74, 22.16], [8.423, 4.505, 21.789], [8.568, 1.619, 17.996], [8.26, 9.734, 23.882], [0.039, 6.236, 22.816], [0.038, 9.734, 22.825], [6.064, 7.99, 22.783], [0.752, 4.484, 24.589], [4.026, 4.493, 21.81], [4.037, 1.002, 21.883], [4.974, 9.706, 18.944], [8.797, 4.482, 19.738], [1.56, 4.762, 14.628], [4.22, 6.402, 18.059], [9.477, 7.989, 23.525], [9.068, 7.866, 19.697], [3.119, 4.49, 23.701], [8.733, 6.016, 15.396], [7.562, 2.688, 20.137], [5.453, 4.25, 18.833], [0.512, 8.286, 20.148], [7.855, 4.471, 17.999], [3.169, 7.551, 16.729], [2.667, 9.747, 21.929], [0.751, 0.989, 24.598], [9.124, 1.145, 19.835], [7.53, 6.284, 20.036], [4.183, 7.757, 15.127], [10.197, 5.924, 19.859], [1.79, 2.736, 23.75], [0.75, 7.983, 24.597], [3.306, 9.305, 17.924], [1.666, 6.47, 19.88], [5.931, 0.775, 18.344], [6.315, 6.234, 16.288], [2.58, 2.677, 21.881], [0.568, 8.71, 13.48], [3.446, 9.482, 10.336], [0.039, 2.408, 16.664], [8.039, 4.115, 13.736], [8.332, 9.769, 19.8], [0.443, 4.715, 16.34], [7.926, 10.001, 16.805], [2.644, 4.552, 20.023], [0.697, 10.283, 18.031], [3.239, 0.831, 19.95], [10.25, 3.082, 19.675], [7.764, 0.432, 12.298], [6.891, 8.756, 12.655], [4.734, 5.771, 14.478], [3.477, 4.29, 17.733], [6.966, 2.048, 15.865], [3.07, 5.449, 15.886]]}, "structure_after_r2SCAN": {"cell_angstrom": [10.5, 10.5, 30.0], "elements": "O O Si O Si Si Si O O O O Si O O O O O O O Si O Si O Si O Si Si O O Si O Si O O O O O Si O O Si O Si Si O O Si O O O O Si Si O O O Si O Si O O O O O O O O Si O Si Si O O O O O Hf O O Hf Hf Hf O O Hf O O O O O Hf O O Hf Hf Hf Hf O O O O O Hf O Hf O O O Hf O O O O O O O Hf Hf Hf Hf Hf O Hf Hf O O O O O O Hf O O Hf O O O Hf O O Hf O O O Sr Sr Sr Sr O O Sr O O O O O Sr Lu Lu O O", "tags": "10101110010010010110101010010010010000111011101000000100111001110110001011212111111121122221121212111121122121122222111111212111111121111221111111111111111111111", "positions_angstrom": [[3.546, 1.228, 10.164], [4.858, 1.587, 7.87], [5.142, 6.988, 9.777], [4.294, 5.002, 6.948], [0.841, 2.041, 12.897], [5.548, 2.393, 15.221], [2.978, 6.275, 11.676], [9.667, 4.363, 6.353], [8.791, 8.791, 8.496], [1.328, 8.327, 16.081], [9.619, 6.216, 8.016], [8.195, 3.984, 6.974], [4.478, 6.177, 11.024], [8.882, 0.385, 5.402], [7.023, 5.058, 6.618], [10.499, 3.911, 9.893], [2.601, 3.229, 6.137], [0.128, 3.009, 14.002], [8.471, 2.748, 11.132], [2.325, 1.642, 6.238], [2.111, 5.407, 10.589], [7.65, 1.052, 6.247], [2.024, 1.017, 13.412], [9.894, 7.629, 8.753], [7.559, 8.341, 15.05], [5.708, 5.776, 7.205], [1.197, 8.036, 6.477], [10.56, 5.284, 12.108], [0.794, 8.129, 8.074], [0.125, 5.529, 6.922], [5.754, 8.309, 10.411], [8.999, 10.402, 8.502], [2.305, 1.253, 7.841], [6.745, 6.231, 13.7], [0.942, 1.291, 5.495], [7.701, 0.554, 7.799], [5.988, 5.991, 8.793], [3.509, 1.893, 8.748], [10.28, 1.075, 12.166], [9.052, 7.457, 12.549], [2.894, 1.358, 14.79], [0.524, 9.231, 5.624], [7.408, 6.76, 15.114], [1.009, 9.898, 16.355], [1.556, 3.115, 11.89], [8.339, 3.732, 8.57], [0.998, 4.382, 11.066], [3.242, 3.494, 8.757], [4.696, 9.592, 7.314], [5.389, 7.23, 6.544], [7.774, 2.646, 6.195], [4.857, 0.524, 6.612], [4.173, 8.086, 7.221], [8.41, 5.324, 10.807], [3.883, 7.493, 8.715], [3.593, 0.827, 5.629], [8.879, 3.923, 10.06], [2.292, 0.306, 15.863], [9.494, 6.4, 11.477], [1.544, 5.079, 7.582], [6.196, 0.616, 5.714], [2.522, 2.869, 15.159], [4.515, 1.22, 14.653], [10.172, 7.29, 10.29], [0.556, 6.672, 5.856], [9.182, 0.449, 9.981], [2.456, 7.781, 11.872], [10.387, 0.167, 5.982], [2.803, 8.039, 6.361], [2.924, 4.26, 7.352], [8.808, 1.12, 11.41], [10.269, 0.291, 7.592], [5.021, 2.637, 21.287], [8.424, 0.862, 21.751], [6.086, 4.384, 22.711], [5.2, 9.622, 20.996], [1.811, 6.13, 23.688], [5.038, 6.121, 21.227], [1.607, 6.456, 17.851], [10.447, 6.494, 16.38], [6.219, 5.996, 18.229], [1.876, 9.661, 19.551], [0.779, 6.474, 14.543], [8.427, 7.89, 21.727], [9.496, 0.881, 23.466], [0.625, 0.675, 20.287], [2.575, 6.192, 21.838], [6.084, 0.883, 22.718], [8.282, 2.631, 23.813], [3.141, 7.882, 23.65], [6.974, 6.136, 22.093], [10.216, 10.334, 15.52], [4.964, 2.914, 16.659], [1.812, 9.627, 23.692], [4.027, 7.848, 21.837], [6.975, 2.632, 22.094], [1.726, 2.434, 19.875], [8.28, 6.126, 23.808], [5.705, 3.622, 14.199], [2.094, 2.59, 18.029], [6.205, 8.132, 18.474], [9.203, 7.582, 17.69], [9.498, 4.382, 23.453], [3.018, 5.416, 13.078], [6.688, 2.564, 17.889], [3.137, 0.879, 23.639], [0.06, 2.624, 22.75], [3.131, 7.96, 20.01], [6.975, 9.633, 22.096], [8.443, 4.397, 21.734], [8.622, 1.509, 17.94], [8.28, 9.627, 23.819], [0.059, 6.129, 22.752], [0.058, 9.627, 22.761], [6.084, 7.883, 22.72], [0.772, 4.377, 24.526], [4.043, 4.384, 21.747], [4.057, 0.893, 21.826], [5.011, 9.602, 18.881], [8.828, 4.376, 19.686], [1.596, 4.661, 14.568], [4.257, 6.277, 18.006], [9.497, 7.882, 23.462], [9.106, 7.751, 19.645], [3.139, 4.383, 23.638], [8.77, 5.91, 15.348], [7.591, 2.589, 20.073], [5.496, 4.123, 18.756], [0.55, 8.181, 20.063], [7.912, 4.357, 17.938], [3.221, 7.432, 16.662], [2.688, 9.638, 21.875], [0.771, 0.882, 24.535], [9.156, 1.049, 19.784], [7.555, 6.169, 19.98], [4.232, 7.652, 15.063], [10.238, 5.813, 19.813], [1.81, 2.628, 23.686], [0.77, 7.876, 24.533], [3.361, 9.184, 17.849], [1.705, 6.36, 19.803], [5.985, 0.664, 18.293], [6.347, 6.124, 16.229], [2.601, 2.568, 21.824], [0.616, 8.609, 13.432], [3.519, 9.498, 10.419], [0.076, 2.283, 16.58], [8.073, 4.039, 13.643], [8.385, 9.665, 19.743], [0.487, 4.597, 16.282], [7.984, 9.867, 16.775], [2.688, 4.432, 19.953], [0.758, 10.188, 17.931], [3.268, 0.711, 19.891], [10.285, 2.984, 19.649], [7.711, 0.411, 12.258], [6.937, 8.684, 12.633], [4.781, 5.666, 14.387], [3.516, 4.168, 17.654], [7.012, 1.918, 15.795], [3.125, 5.337, 15.814]]}, "run_times": ["melt and quench of 2 cells with the learned potential PET-MAD, 64 runs (161 atoms): 2,335 to 5,266 s each on 4 vCPUs (AMD EPYC, Intel Xeon).", "r²SCAN relaxation, 128 runs (161 atoms): 110 to 1,275 s each on 16 vCPUs (AMD EPYC, Intel Xeon).", "HSE06 single point, 4 runs (161 atoms): 382 to 676 s each on 16 vCPUs (AMD EPYC)."]}